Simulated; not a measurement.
{"formula": "CH3NdO7S", "space_group": "P4_3", "property": "effective masses", "method": {"name": "r²SCAN+rVV10 without spin–orbit coupling or phonons, as the bare bands' conductivity masses, averaged over each edge's carriers at 300 K", "program": "Our DFT code and BoltzTraP2 26.3.1"}, "notes": ["A carrier's mass is the harmonic mean over directions.", "The distance to the next band is the least at one k-point, among the states within 0.1 eV of the edge.", "A density-of-states mass gives the effective density of states at 300 K, and can lie under the conductivity mass where a band isn't parabolic.", "Real 4f levels, which are left out, can lie within the gap, and then take the place of a band edge.", "The remaining notes are on the crystal's structure and ground state.", "Nd is calculated as trivalent, with its 4f electrons held in the core, so their moment and levels are left out. Its PAW file is pslibrary's, regenerated with an added f projector that was set by agreement with VASP.", "The gap in r²SCAN+rVV10 is usually too narrow, but the 4f levels that are left out, above all Pr's and Tb's, can really lie inside a wide gap, and make the real one narrower still."], "caution": "Some of these results are doubtful; see the notes after them.", "values": {"electron_mass_mₑ": 6.6, "electron_masses_by_direction_mₑ": {"in the ab plane": 33, "along c": 2.5}, "electron_density_of_states_mass_mₑ": 7.3, "effective_density_of_conduction_states_at_300_K_per_cm3": 4.9e+20, "conduction_bottom_at": "Γ", "distance_to_the_next_conduction_band_eV": 0.02, "hole_mass_mₑ": 4.1, "hole_masses_by_direction_mₑ": {"in the ab plane": 6.0, "along c": 2.5}, "hole_density_of_states_mass_mₑ": 3.6, "effective_density_of_valence_states_at_300_K_per_cm3": 1.7e+20, "valence_top_at": "M", "distance_to_the_next_valence_band_eV": 0.06}, "structure": {"cell": {"a": 6.879, "c": 11.581}, "sites": [["Nd", "4a", 0.1106, 0.3566, 0], ["H", "4a", 0.0077, 0.8401, 0.9567], ["H", "4a", 0.1697, 0.5958, 0.7742], ["H", "4a", 0.373, 0.5369, 0.82], ["C", "4a", 0.0954, 0.8476, 0.0356], ["S", "4a", 0.2538, 0.3852, 0.3105], ["O", "4a", 0.0126, 0.8533, 0.3235], ["O", "4a", 0.1316, 0.3338, 0.2105], ["O", "4a", 0.1337, 0.4645, 0.4037], ["O", "4a", 0.1403, 0.6938, 0.0875], ["O", "4a", 0.2087, 0.6485, 0.6033], ["O", "4a", 0.2393, 0.5631, 0.8446], ["O", "4a", 0.3989, 0.5353, 0.2762]], "relaxed_in": "r²SCAN+rVV10", "starting_structure": "a measured one from the Crystallography Open Database"}, "ground_state": {"method": "r²SCAN+rVV10", "program": "our DFT code", "energy_above_hull_meV_per_atom": 34, "magnetic_order_without_4f_moments": "none"}, "notes_on_the_results": {"notes": ["A check of the slopes at some points suggests that the interpolation makes the electrons about 9% too light."], "on_the_method": {"known_error": "We have no test on bands as narrow as its electrons' and holes', whose masses depend strongly on the functional, and whose real carriers often hop as small polarons."}}, "run_times": {"this_property": ["Our DFT code, r²SCAN+rVV10 single point with band energies, 5 runs (52 atoms, 16 k-points): from 16 s (bands at 21 k-points) to 3.7 min (bands at 320 k-points) on 16 vCPUs (AMD EPYC), summing to 10 min.", "BoltzTraP2, band interpolation and Boltzmann transport (52 atoms, 11 bands, 306 irreducible k-points): 4 s on 4 vCPUs (AMD EPYC).", "Together these used 2.7 vCPU-hours."]}}